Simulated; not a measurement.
{"formula": "K2NpCl7", "space_group": "C2/c", "property": "electric field gradients and quadrupole couplings", "method": {"name": "r²SCAN+U (U = 1 eV on Np)", "program": "dft", "known_error": "In our tests on 74 crystals, none a known magnet or with a U, 83 quadrupole couplings lay typically 10% from the measured ones, but small ones can be far off, and in four salts with nearly degenerate d orbitals Fe's Mössbauer splittings were mostly 1.6 to 3 times too large."}, "notes": ["The gradients are for atoms at rest. Vzz is the tensor's principal value of largest size. A coupling is the size of eQVzz/h, for the isotope's tabulated quadrupole moment Q (Stone, IAEA, INDC(NDS)-0833, 2021). A site's number counts its element's sites in the structure's order.", "Spin–orbit coupling is left out, which can move the gradients at and beside Np. In our tests it moved some heavy elements' by next to nothing, and Bi's in Bi₂Se₃ by over half.", "The gradients are those of the magnetic state, whose order, uneven filling of the orbitals or slight distortion can give a site a gradient or an asymmetry that the structure's symmetry forbids. Where it makes a site's atoms differ, the largest is given. An NQR line leaves out the hyperfine field of that order, which would split it.", "The remaining notes are on the crystal's structure and ground state.", "The ground state's moments on neptunium are the spins alone, without the orbital moments that spin–orbit coupling brings. The real moments on neptunium, and their order, may be quite different, or they may vanish.", "r²SCAN+U can choose the wrong magnetic order, or give one to a crystal that really has none."], "caution": "The crystal's structure or ground state is in some doubt; see the notes after the results.", "structure": {"cell": {"a": 16.767, "b": 8.417, "c": 11.563, "beta": 128.64}, "sites": [["K", "8f", 0.1985, 0.0623, 0.3007], ["Np", "4e", 0, 0.623, 0.25], ["Cl", "4e", 0, 0.9352, 0.25], ["Cl", "8f", 0.0825, 0.3462, 1.0209], ["Cl", "8f", 0.1217, 0.3655, 0.3672], ["Cl", "8f", 0.1663, 0.3039, 0.7815]], "relaxed_in": "r²SCAN+U (U = 1 eV on Np)", "starting_structure": "a calculated one from the Alexandria database"}, "values": {"sites": {"K": {"Vzz_1e21_V_per_m2": 0.94, "asymmetry": 0.51, "isotope": "39K", "quadrupole_coupling_size_MHz": 1.37, "highest_NQR_line_MHz": 0.715}, "Np": {"Vzz_1e21_V_per_m2": null}, "Cl1": {"Vzz_1e21_V_per_m2": 8.73, "asymmetry": 0.06, "Vzz_axis": "along b (towards a neighbouring Np)", "isotope": "35Cl", "quadrupole_coupling_size_MHz": 17.3, "highest_NQR_line_MHz": 8.63}, "Cl2": {"Vzz_1e21_V_per_m2": 9.27, "asymmetry": 0.1, "Vzz_axis": "towards a neighbouring Np", "isotope": "35Cl", "quadrupole_coupling_size_MHz": 18.3, "highest_NQR_line_MHz": 9.17}, "Cl3": {"Vzz_1e21_V_per_m2": 9.16, "asymmetry": 0.44, "Vzz_axis": "towards a neighbouring Np", "isotope": "35Cl", "quadrupole_coupling_size_MHz": 18.1, "highest_NQR_line_MHz": 9.33}, "Cl4": {"Vzz_1e21_V_per_m2": 8.11, "asymmetry": 0.37, "Vzz_axis": "towards a neighbouring Np", "isotope": "35Cl", "quadrupole_coupling_size_MHz": 16.0, "highest_NQR_line_MHz": 8.18}}}, "ground_state": {"method": "r²SCAN+U", "program": "dft", "energy_above_hull_meV_per_atom": 119, "magnetic_order": "ferromagnetic", "kind_of_order_is_decided_in_this_method": false}, "notes_on_the_results": {"notes": ["In 10²¹ V/m², Vzz comes out as −8.67 (asymmetry 0.79) at Np. That isn't given as a value, since the f shell may be partly filled, and this calculation can't be relied on for which of its orbitals are filled.", "By Löwdin's projections, Cl1's p orbital along the axis of Vzz holds 1.69 electrons, and the two across it 1.86 each on average; Cl2's p orbital along the axis of Vzz holds 1.64 electrons, and the two across it 1.82 each on average; Cl3's p orbital along the axis of Vzz holds 1.71 electrons, and the two across it 1.88 each on average. These counts move charge from anions to cations, so they compare only between sites with like neighbours, and to about 0.03 electron. In our tests an imbalance of under 0.2 electron followed the gradient poorly.", "The remaining notes are on the crystal's structure and ground state.", "Started from a learned potential's guess instead, DFT relaxes the crystal into another form, with space group C2/c and 30.46 Å³ per atom, which is 26 meV per atom lower, and which the energy above the hull doesn't count.", "The magnetic order is undecided, since the lowest states are too close to rank with confidence.", "The electrons with a U may settle in several states, and this is the lowest that a search found in this cell."]}, "run_times": {"this_property": ["r²SCAN+U single point with electric field gradients (20 atoms, 72 k-points, spin-polarised): 1.7 min on 16 vCPUs (Intel Xeon).", "r²SCAN+U single point (20 atoms, 72 k-points, spin-polarised): 97 s on 16 vCPUs (Intel Xeon).", "Together these used 53 vCPU-minutes."]}}